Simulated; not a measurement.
{"film": "amorphous InGaZnO₄", "defect": "one H in an oxygen vacancy", "method": "Plane-wave PAW DFT in VASP 6.6.1, with the potentials In_d, Ga_d_GW, Zn, O and H, at 450 eV, in a periodic amorphous cell of about 72 metal atoms, made self-consistent at the one k-point (¼, ¼, ¼). Each run begins with a rough one in PBEsol, which in a charged cell gives a BRMIX warning, as it starts from neutral atoms. Every run is a single point at a structure that r²SCAN relaxed in our DFT code, in a cell that a learned potential had quenched. A defect's structure is a minimum from a search about one site. It needn't be the lowest there, nor its charge the stable one. The cell has one defect for about 100 O, and a uniform background cancels any charge. Its O are matched to the perfect film's by the least movement, which also names any vacant site, and a distance from the defect is from the nearest of that site and its H. r²SCAN and LAK are meta-GGAs, and HSE06 is a screened hybrid. A quadrupole coupling, as NMR sees it, is C_Q = eQV_zz/h, where V_zz is the largest principal value in size of the electric field gradient at the nucleus, with the atoms at rest and no spin. η is that tensor's asymmetry, from 0 to 1, and near 1 the sign of C_Q means little. Q is 2.85783 for ²H, −25.58 for ¹⁷O, 772 for ¹¹⁵In, 107 for ⁷¹Ga and 122 for ⁶⁷Zn, in mb (Pyykkö, Mol. Phys. 116, 1328, 2018), the last good to 8%. The cores are frozen, so their polarisation is left out. The atoms described are any H, any hydroxyl's O, the nearest metal to any H on metal and, where electrons are trapped, the nearby metal or pair of metals whose spheres gain most s electrons in r²SCAN. Beside an H, those must also match the metals that hold the electrons in our DFT code. If that leaves no O or no metal, the most changed one is added, which is that within 4 Å whose 1s level the defect moves most, up or down. In, Ga and Zn count as bonded to O within 2.65, 2.35 and 2.5 Å, and to H within 2.45, 2.2 and 2.25, and H to O within 1.3.", "film's_making": "The film is modelled by 8 cubic, periodic and stoichiometric cells of 168 atoms, with no surface and no hydrogen of their own. A learned potential cooled each from a melt, at 10 K/ps from 1,900 to 700 K, at no pressure. r²SCAN relaxed the cells to zero pressure, though a cube keeps a shear stress of about 1 GPa, and aged them: it put a vacancy (neutral, and +2) or a proton at each O, or a hydride beside each metal atom, relaxed, undid that and relaxed again, and kept any form that was over 0.04 eV lower with no O–O or metal–metal bond. A wider search can still find lower ones. A sputtered or ALD film isn't made so, and its structure may differ.", "known_errors": "Against PySCF's r²SCAN with all electrons in 11 small molecules, the gradients at In, Ga and Zn were on average 10 to 12% too small with the usual potentials, and 2 to 4% with semicore ones, which free the next s and p shells. With either they were about 4% too small at O, and 3% too large at H. In four cells of amorphous InGaZnO₄, semicore potentials raised In's by 10%, Ga's by 9% and Zn's by 4%. No value here is corrected for that. In five defects' cells with the usual potentials, a cutoff of 600 eV or four k-points moved an element's in r²SCAN by under 1% on average. No larger cell was tried, and no second code has repeated a film.", "lab_check": "Against seven measured couplings of Zn, Ga and O in crystalline oxides and hydroxides, r²SCAN's median miss was 20%, which misses our bar of 15%, LAK's 20% and HSE06's 18%. r²SCAN's were 20 to 26% too small at three Ga, 43% at the one Zn, and up to 17% too large at three O. With semicore potentials, which we tried afterwards, its median miss was 18%. We found none at In or H, or in a film.", "series": "Quadrupole couplings: single H atoms in oxygen vacancies in amorphous InGaZnO₄", "cell": {"name": "cell 3, site 99, from a later search", "atoms_with_no_defect": "In24 Ga24 Zn24 O96", "side_Å": 12.92, "film's_density_g/cm³": 5.84}, "charge": "−1", "hydrogen_is": "H on metal", "metals_about_the_vacant_site_in_the_perfect_film": "InZn2", "atoms_within_4_Å_of_the_defect_or_described_below,_by_their_numbers_in_this_cell,_xyz_in_Å": "the vacant site: -0.53 -2.23 1.40; H 167: 0.00 0.00 0.00; Zn 65: -1.08 -2.61 2.42; Zn 54: -0.60 -0.21 -1.61; In 2: 0.76 -0.31 1.56; Zn 53: -1.59 -2.70 0.00; O 161: 0.61 1.45 -1.79; O 85: 0.12 -4.09 2.89; O 138: -2.24 -0.86 -0.61; O 76: -1.25 0.31 2.22; O 153: 0.96 -1.55 -1.93; O 74: 2.58 -0.55 0.42; In 14: 2.31 0.08 -1.58; O 119: 1.61 1.71 1.56; Zn 56: 1.04 2.66 -0.19; Ga 36: 0.07 -5.05 1.32; Ga 34: -2.67 -0.29 1.09; O 159: 1.52 -1.20 3.24; O 97: -2.21 -1.81 3.91; O 75: -0.82 -3.55 -1.54; O 140: 1.47 -4.61 0.18; O 135: -0.88 3.27 0.05; O 82: -3.37 -3.58 0.02; Zn 57: 1.74 -3.11 -1.07; In 10: 1.79 -3.32 3.76; O 111: -1.72 -5.56 1.03; O 105: -4.09 -1.28 1.74; O 89: -1.54 -0.70 -3.30; In 20: -1.85 2.51 2.05; O 90: -3.31 1.45 1.05; Zn 69: -1.65 0.08 4.15; O 155: 3.24 1.86 -0.91; Ga 38: -3.39 -4.88 1.27; Ga 29: -3.97 -2.17 3.34; O 106: -3.71 -4.07 2.94", "about_this_form": ["A wider search in r²SCAN has since found a lower form at this site and charge.", "Its H is bonded as at charge +1, and metals nearby trap the two further electrons. Except in Ga-rich films with no In, such forms nearly always lie over their site's form at +1 in HSE06, even with the Fermi level at the conduction edge."], "nuclei": [{"nucleus": "²H of atom 167", "is": "an H on metal", "neighbours_(and_how_many_O_each_metal_has)": "Zn at 1.73 Å (4 O), In at 1.77 Å (4 O); nearest O at 2.38 and 2.48 Å", "C_Q_MHz": {"r²SCAN": 0.086, "LAK": 0.088, "HSE06": 0.089}, "η": {"r²SCAN": 0.05, "LAK": 0.06, "HSE06": 0.04}}, {"nucleus": "¹⁷O of atom 161", "is": "the most changed O within 4 Å", "neighbours_(and_how_many_O_each_metal_has)": "Ga at 1.86 Å (4 O), Zn at 2.05 Å (5 O), Zn at 2.06 Å (4 O), In at 2.20 Å (5 O)", "from_the_defect_Å": 2.38, "in_the_perfect_film": "Ga at 1.90 Å (4 O), Zn at 1.96 Å (4 O), Zn at 2.03 Å (5 O), In at 2.23 Å (5 O)", "moved_from_there_Å": 0.09, "in_the_perfect_film_in_r²SCAN": {"C_Q_MHz": 1.94, "η": 0.92}, "C_Q_MHz": {"r²SCAN": 1.22, "LAK": 1.13, "HSE06": -1.24}, "η": {"r²SCAN": 0.85, "LAK": 0.83, "HSE06": 0.97}}, {"nucleus": "⁶⁷Zn of atom 54", "is": "the nearest metal to an H on metal", "neighbours": "O at 1.99, 2.03, 2.06 and 2.08 Å; H at 1.73 Å; nearest metal In at 2.93 Å", "from_the_defect_Å": 1.73, "in_the_perfect_film": "O at 1.95, 1.96, 1.96 and 2.02 Å; nearest metal In at 2.97 Å", "moved_from_there_Å": 0.18, "in_the_perfect_film_in_r²SCAN": {"C_Q_MHz": -14.9, "η": 0.67}, "C_Q_MHz": {"r²SCAN": 19.4, "LAK": 20.1, "HSE06": 19.9}, "η": {"r²SCAN": 0.58, "LAK": 0.59, "HSE06": 0.6}}, {"nucleus": "⁶⁷Zn of atom 65", "is": "a metal with a share of the trapped electrons", "neighbours": "O at 1.97 and 2.03 Å; nearest metal Zn at 2.47 Å", "from_the_defect_Å": 1.23, "in_the_perfect_film": "O at 1.98, 2.02, 2.04, 2.10 and 2.27 Å; nearest metal In at 2.89 Å", "moved_from_there_Å": 1.14, "s_electrons_gained_in_r²SCAN": 0.18, "in_the_perfect_film_in_r²SCAN": {"C_Q_MHz": 25.9, "η": 0.26}, "C_Q_MHz": {"r²SCAN": 40.7, "LAK": 41.6, "HSE06": 41.3}, "η": {"r²SCAN": 0.14, "LAK": 0.15, "HSE06": 0.16}}, {"nucleus": "⁶⁷Zn of atom 53", "is": "a metal with a share of the trapped electrons", "neighbours": "O at 1.92, 1.99 and 2.04 Å; nearest metal Zn at 2.47 Å", "from_the_defect_Å": 1.81, "in_the_perfect_film": "O at 1.91, 1.93, 1.96 and 2.03 Å; nearest metal Ga at 2.92 Å", "moved_from_there_Å": 0.19, "s_electrons_gained_in_r²SCAN": 0.07, "in_the_perfect_film_in_r²SCAN": {"C_Q_MHz": 17.1, "η": 0.76}, "C_Q_MHz": {"r²SCAN": -14.1, "LAK": -14.8, "HSE06": -15.1}, "η": {"r²SCAN": 0.46, "LAK": 0.47, "HSE06": 0.47}}], "other_atoms_within_4_Å": {"columns": "the atom (and its neighbours), its distance from the defect in Å, C_Q in MHz in the perfect film in r²SCAN, the same here in r²SCAN, LAK and HSE06, and η here in r²SCAN", "rows": ["In 2 (4 O and 1 H, was 5 O) 1.77 -162 -357 -358 -377 0.89", "O 85 (InGaZn) 2.47 4.53 4.67 4.34 4.90 0.65", "O 138 (InGaZn2) 2.48 -2.83 -3.08 -2.98 -3.23 0.81", "O 76 (In2GaZn) 2.57 1.93 -2.42 -2.42 -2.47 0.34", "O 153 (In2Zn2) 2.65 3.11 3.56 3.37 3.70 0.15", "O 74 (In4) 2.67 3.76 -2.63 -2.52 -2.72 0.93", "In 14 (5 O) 2.80 306 238 236 251 0.51", "O 119 (In2GaZn) 2.82 -1.59 -1.77 -1.70 -1.83 0.28", "Zn 56 (5 O) 2.86 -14.0 -14.1 -14.3 -14.6 0.80", "Ga 36 (4 O) 2.88 18.3 18.1 18.3 18.7 0.26", "Ga 34 (4 O) 2.90 14.7 13.6 13.8 14.0 0.29", "O 159 (In3, was In3Zn) 2.94 3.38 5.05 4.67 5.34 0.69", "O 97 (InGaZn2) 3.06 -2.04 1.52 1.48 1.56 0.81", "O 75 (InGaZn, was InGaZn2) 3.23 3.48 4.49 4.23 4.66 0.23", "O 140 (InGaZn) 3.33 5.02 4.73 4.47 4.93 0.57", "O 135 (In3Zn) 3.39 2.27 2.21 2.08 2.37 0.85", "O 82 (Ga2Zn) 3.43 5.86 5.71 5.31 5.88 0.48", "Zn 57 (4 O, was 5 O) 3.46 -25.8 -25.6 -26.1 -26.7 0.95", "In 10 (6 O, was 5 O) 3.49 233 -320 -319 -340 0.40", "O 111 (InGa2) 3.55 5.51 5.46 5.04 5.70 0.79", "O 105 (Ga2Zn) 3.70 6.21 6.21 5.84 6.39 0.25", "O 89 (In2Zn2) 3.71 -3.34 -3.11 -2.98 -3.34 0.71", "In 20 (6 O) 3.73 -286 -297 -295 -312 0.95", "O 90 (InGa2) 3.76 4.59 4.60 4.22 4.82 0.24", "Zn 69 (4 O) 3.77 21.6 -24.8 -25.1 -25.7 0.92", "O 155 (In2Zn2) 3.85 3.88 3.49 3.30 3.67 0.32", "Ga 38 (4 O) 3.90 10.5 11.5 11.4 11.9 0.29", "Ga 29 (4 O) 3.95 10.7 14.1 14.1 14.8 0.47", "O 106 (Ga3) 3.98 5.22 4.87 4.58 5.08 0.35"]}, "run_times": ["r²SCAN ground state, with core levels and field gradients, in VASP, 2 runs (168 atoms): 440 to 732 s each on 16 vCPUs (AMD EPYC).", "LAK ground state, with core levels and field gradients, in VASP (168 atoms): 747 s on 16 vCPUs (Intel Xeon).", "HSE06 ground state, with core levels and field gradients, in VASP (168 atoms): 3,392 s on 16 vCPUs (AMD EPYC)."]}